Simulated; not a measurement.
{"formula": "HfCoSi3", "space_group": "Cmmm", "property": "plasma frequency and Fermi velocity", "method": {"name": "r²SCAN", "program": "The DFT code and BoltzTraP2 26.3.1", "known_error": "In our tests on 28 metals, its plasma frequencies missed the measured ones by 13% in the median and were mostly too high, most of all in the magnets Fe and FeSn, at 1.7 and 2.6 times the measured."}, "notes": ["BoltzTraP2 interpolated the bands from 616 irreducible k-points. The sums over the Fermi surface are at 300 K, without spin–orbit coupling. The plasma frequency is Drude's, unscreened. All electrons are taken to have one mean free path λ, which isn't calculated. Correlations that make electrons heavier are left out.", "The remaining notes are on the crystal's structure and ground state.", "r²SCAN puts the magnetic metals Cr, Fe and Co too low in energy beside many of their compounds, so one that has been made can seem unstable, most of all where that element is among its competing phases."], "structure": {"cell": {"a": 3.818, "b": 20.381, "c": 3.752}, "sites": [["Hf", "4i", 0, 0.1713, 0], ["Co", "4j", 0, 0.3866, 0.5], ["Si", "4i", 0, 0.442, 0], ["Si", "4j", 0, 0.0584, 0.5], ["Si", "4j", 0, 0.2823, 0.5]], "relaxed_in": "r²SCAN", "starting_structure": "a calculated one from the Alexandria database"}, "values": {"plasma_frequency_eV": 3.74, "rms_fermi_velocity_1e5_m_per_s": 5.44, "resistivity_times_mean_free_path_1e-16_ohm_m2": 20.4, "lowest_plasma_frequency_eV": 2.21, "highest_plasma_frequency_eV": 4.46, "resistivity_times_mean_free_path_along_best_axis_1e-16_ohm_m2": 14.2, "resistivity_times_mean_free_path_along_worst_axis_1e-16_ohm_m2": 50.3}, "ground_state": {"method": "r²SCAN", "program": "dft", "energy_above_hull_meV_per_atom": 35, "magnetic_order": "none"}, "notes_on_the_results": {"notes": ["The plasma frequency is 4.46 eV along c, 4.14 along a and 2.21 along b, with a root mean square of 3.74. On their own k-mesh, these sums have 0.26 states per eV and atom at the Fermi level.", "The resistivity times λ is 14.2 × 10⁻¹⁶ Ω m² along c, 17.6 along a and 50.3 along b, with a harmonic mean of 20.4."]}, "run_times": {"this_property": ["r²SCAN single point with band energies (10 atoms, 280 k-points, bands at 102 k-points): 24 s on 4 vCPUs (AMD EPYC).", "r²SCAN single point with band energies, 4 runs (10 atoms, 280 k-points): from 8 s to 15 s (both of those: bands at 320 k-points) on 16 vCPUs (AMD EPYC), summing to 47 s.", "BoltzTraP2, band interpolation and Boltzmann transport, 3 runs (10 atoms, 4 bands): from 4 s (102 irreducible k-points) to 6 s (265 irreducible k-points) on 4 vCPUs, summing to 15 s.", "Together these used 15 vCPU-minutes."]}}